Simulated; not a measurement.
{"formula": "Bi3AsTe3", "space_group": "P2_1/m", "property": "Seebeck coefficient against doping and temperature", "of": {"carriers": "holes"}, "method": {"name": "Boltzmann equation at a constant relaxation time, on HSE06's bands with spin–orbit coupling, as our own script fitted them to its levels and r²SCAN's", "program": "The DFT code and BoltzTraP2 26.3.1", "known_error": "In our tests on five undoped semimetals at 300 K, it had the wrong sign in two, and missed the measured coefficients by 8 to 79 μV/K, while it gave another, Fe₂VAl, a false gap of about 1 eV. In later tests with the DFT code on ScAs and WSi₂, whose bands overlap by over 1 eV, it had the right signs, and missed their small coefficients by up to 7 μV/K. Our only test on a doped crystal whose bands overlap by over 0.1 eV in r²SCAN was Cu₃SbSe₄, which is really a semiconductor, and there it missed measured coefficients by up to 370 μV/K."}, "notes": ["BoltzTraP2 interpolated the bands from 713 k-points that symmetry leaves distinct, and misses further points near the edges by about 7 meV.", "Each mass is that of one parabolic band with as many holes and the same conductivity or Seebeck coefficient. Those are of the holes alone, and count the undoped crystal's own among them.", "The values without an axis are for grains of all orientations side by side. In so low a symmetry the axes are the conductivity's principal ones, which are found anew at each doping and temperature.", "While one sign of carrier conducts, the coefficient depends on how the relaxation time changes with energy, and not on its length. The second set of values has scattering in proportion to the density of states, which in doped crystals missed measurements by more, nearly always falling short, and sometimes had the wrong sign. Among undoped semimetals it had the measured sign in CoSi, NbP, NbAs, TaAs and ScAs, but on r²SCAN's bands not in Fe₂VAl.", "Doping only moves the Fermi level in the static crystal's bands, which is crude at 10²¹ per cm³. Phonon drag and polarons are left out, and whether the crystal can be so doped or so heated isn't calculated.", "The remaining notes are on the crystal's structure and ground state.", "Without spin–orbit coupling, the gap in r²SCAN+rVV10 of a compound of Pb, Bi or Po can be far wider than the real one, as it is in PbTe and Bi₂Te₃.", "With spin–orbit coupling a gap in r²SCAN+rVV10 is usually too narrow, so it needn't be nearer the real one than the gap without."], "caution": "Some of these results are doubtful; see the notes after them.", "values": {"net_doping_per_cm3": [1e+18, 1e+19, 1e+20, 1e+21], "seebeck_coefficient_microvolt_per_K": {"300 K": [-66, -55, 47, 50], "600 K": [-101, -97, -40, 95], "900 K": [-113, -111, -87, 92]}, "seebeck_coefficient_with_scattering_by_density_of_states_microvolt_per_K": {"300 K": [-60, -59, -36, 28], "600 K": [-86, -86, -81, 10], "900 K": [-100, -100, -100, -32]}, "seebeck_coefficient_by_axis_microvolt_per_K": {"best conducting": {"300 K": [-57, -49, 35, 44], "600 K": [-82, -79, -33, 78], "900 K": [-95, -93, -73, 74]}, "second": {"300 K": [-45, -35, 48, 59], "600 K": [-119, -114, -48, 128], "900 K": [-138, -136, -109, 127]}, "third": {"300 K": [-135, -119, 88, 50], "600 K": [-114, -110, -42, 80], "900 K": [-109, -106, -80, 72]}}, "conductivity_over_relaxation_time_1e18_per_ohm_m_s": {"300 K": [5.4, 5.2, 5.2, 23], "600 K": [12, 11, 10, 23], "900 K": [21, 21, 19, 24]}, "conductivity_over_relaxation_time_by_axis_1e18_per_ohm_m_s": {"best conducting": {"300 K": [8.7, 8.4, 8.1, 29], "600 K": [16, 16, 14, 28], "900 K": [26, 25, 23, 28]}, "second": {"300 K": [5.0, 4.9, 5.3, 22], "600 K": [11, 11, 9.1, 23], "900 K": [22, 22, 19, 25]}, "third": {"300 K": [2.6, 2.4, 2.2, 18], "600 K": [8.4, 8.2, 7.1, 17], "900 K": [16, 16, 14, 18]}}, "undoped_seebeck_coefficient_microvolt_per_K": {"300 K": -67, "600 K": -102, "900 K": -113}, "undoped_seebeck_coefficient_with_scattering_by_density_of_states_microvolt_per_K": {"300 K": -60, "600 K": -86, "900 K": -100}, "undoped_seebeck_coefficient_by_axis_microvolt_per_K": {"best conducting": {"300 K": -58, "600 K": -83, "900 K": -95}, "second": {"300 K": -46, "600 K": -120, "900 K": -138}, "third": {"300 K": -137, "600 K": -114, "900 K": -109}}, "undoped_conductivity_over_relaxation_time_1e18_per_ohm_m_s": {"300 K": 5.5, "600 K": 12, "900 K": 21}, "undoped_conductivity_over_relaxation_time_by_axis_1e18_per_ohm_m_s": {"best conducting": {"300 K": 8.8, "600 K": 16, "900 K": 26}, "second": {"300 K": 5.0, "600 K": 11, "900 K": 22}, "third": {"300 K": 2.6, "600 K": 8.5, "900 K": 16}}, "undoped_carriers_of_each_sign_per_cm3": {"300 K": 3.2e+19, "600 K": 8.9e+19, "900 K": 1.8e+20}, "fermi_level_below_the_valence_band_top_eV": {"300 K": [0.01, 0.02, 0.06, 0.21], "600 K": [0.0, 0.0, 0.04, 0.19], "900 K": [-0.01, -0.01, 0.01, 0.17]}, "conductivity_mass_in_electron_masses": {"300 K": [0.67, 0.68, 0.76, 1.2], "600 K": [0.93, 0.93, 0.97, 1.3], "900 K": [1.1, 1.1, 1.2, 1.4]}, "seebeck_mass_in_electron_masses": {"300 K": [1.0, 1.0, 1.1, 1.7], "600 K": [1.4, 1.4, 1.5, 1.9], "900 K": [1.7, 1.7, 1.7, 1.9]}, "highest_power_factor_over_relaxation_time_1e10_W_per_m_K2_s": {"300 K": 8.3, "600 K": 21, "900 K": 20}, "doping_at_that_power_factor_per_cm3": {"300 K": 4e+20, "600 K": 1e+21, "900 K": 1e+21}, "seebeck_coefficient_at_that_power_factor_microvolt_per_K": {"300 K": 80, "600 K": 95, "900 K": 92}, "overlap_of_these_bands_eV": 0.08}, "structure": {"cell": {"a": 8.811, "b": 4.335, "c": 12.25, "beta": 90.6}, "sites": [["Bi", "2e", 0.0887, 0.25, 0.372], ["Bi", "2e", 0.1245, 0.25, 0.8703], ["Bi", "2e", 0.6139, 0.25, 0.3596], ["As", "2e", 0.1251, 0.25, 0.6265], ["Te", "2e", 0.1377, 0.25, 0.1291], ["Te", "2e", 0.6235, 0.25, 0.1186], ["Te", "2e", 0.6249, 0.25, 0.6332]], "relaxed_in": "r²SCAN+rVV10", "starting_structure": "a calculated one from the Alexandria database"}, "ground_state": {"method": "r²SCAN+rVV10", "program": "dft", "energy_above_hull_meV_per_atom": 73, "magnetic_order": "none"}, "notes_on_the_results": {"notes": ["The bands are r²SCAN's, corrected by a fit to HSE06's own levels at 36 k-points. Near the edges the fit misses a point that is left out of it by about 6 meV, on average.", "The bands have an overlap of 0.08 eV, against an overlap of 0.12 eV in r²SCAN with spin–orbit coupling. A narrow gap or an overlap can change much with the method, and these results with it. HSE06 was made self-consistent on a thin k-mesh, which can widen a narrow gap by about 0.05 eV.", "Within 0.3 eV of their top, the valence bands have maxima at a point near k = (0.46, 0, −0.33) (2 valleys), at the zone-boundary point k = (0.5, 0, 0) (one valley), at a point near k = (0.23, 0.13, −0.39) (4 valleys, 0.09 eV lower), at a point near k = (0.44, 0.1, 0.25) (4 valleys, 0.24 eV lower) and further off at other points. Here k is in the reciprocal axes of the conventional cell. Valleys with a barrier of under 15 meV between them count as one.", "The undoped crystal's own electrons and holes change the coefficient by 10 μV/K or more up to 10²⁰ per cm³ at 300 K, up to 10²⁰ at 600 K and up to 10²¹ at 900 K, and the second set's often at heavier doping and lower temperature too. Those values, of which some even have their sign reversed, hang on the overlap, and on giving electrons and holes the same relaxation time.", "The undoped values hang on the overlap, and the coefficient above all on the assumption that electrons and holes have the same relaxation time.", "The highest power factor is sought among the dopings of 10¹⁷ to 10²¹ per cm³ that give the coefficient the carriers' own sign, and leave the Fermi level within 0.5 eV of the overlap. At 600 and 900 K it is still rising at one of those limits. At 300, 600 and 900 K its coefficient is under 100 μV/K in size, so the carriers' own conduction of heat would leave a poor thermoelectric.", "The remaining notes are on the crystal's structure and ground state.", "The crystal's strongest bonds, judged by their lengths, formed layers before its relaxation, and now form a three-dimensional network.", "Spin–orbit coupling takes the ground state's density of states at the Fermi level from 0.00 to 0.10 per eV per atom."]}, "run_times": {"this_property": ["r²SCAN single point, 2 runs (14 atoms): 12 s (24 k-points) and 25 s (84 k-points) on 4 vCPUs.", "r²SCAN single point with band energies, 5 runs (14 atoms, 48 k-points): from 25 s (bands at 11 k-points) to 87 s (bands at 95 k-points) on 4 vCPUs (Intel Xeon), summing to 4.7 min.", "r²SCAN+SOC single point with band energies, 15 runs (14 atoms, 48 k-points): from 21 s (bands at 6 k-points) to 1.7 min (bands at 65 k-points) on 16 vCPUs, summing to 15 min.", "Gaussian-process model of a hybrid's correction to the bands, 3 runs: 4 to 6 s each on 4 vCPUs (AMD EPYC), summing to 14 s.", "HSE06+SOC single point with band energies, 4 runs (14 atoms, 8 k-points, light settings): from 88 s (bands at 6 k-points) to 2.5 min (bands at 9 k-points) on 32 vCPUs, summing to 8.4 min.", "BoltzTraP2, band interpolation and Boltzmann transport (14 atoms, 12 bands, 713 irreducible k-points): 20 s on 4 vCPUs (AMD EPYC).", "BoltzTraP2, band interpolation and search for valleys (14 atoms, 12 bands, 713 irreducible k-points): 17 s on 4 vCPUs (AMD EPYC).", "Together these used 9.0 vCPU-hours."]}}